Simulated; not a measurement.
{"formula": "Ca3Zn2Al4", "space_group": "C2/m", "property": "electric field gradients and quadrupole couplings", "method": {"name": "r²SCAN", "program": "dft", "known_error": "In our tests on 74 crystals, 83 quadrupole couplings of various elements lay typically 10% from the measured ones, and within 25% four times in five, though small ones can be far off."}, "notes": ["The gradients are for atoms at rest. Vzz is the tensor's principal value of largest size. A coupling is the size of eQVzz/h, for the isotope's tabulated quadrupole moment Q (Stone, IAEA, INDC(NDS)-0833, 2021). A site's number counts its element's sites in the structure's order."], "caution": "Some of these results are doubtful; see the notes after them.", "structure": {"cell": {"a": 10.735, "b": 4.563, "c": 8.768, "beta": 112.55}, "sites": [["Ca", "2a", 0, 0, 0], ["Ca", "4i", 0.3217, 0, 0.3497], ["Zn", "4i", 0.407, 0, 0.7361], ["Al", "4i", 0.0211, 0, 0.3581], ["Al", "4i", 0.2583, 0, 0.9196]], "relaxed_in": "r²SCAN", "starting_structure": "a calculated one from the Alexandria database"}, "values": {"sites": {"Ca1": {"Vzz_1e21_V_per_m2": -0.58, "asymmetry": 0.72, "isotope": "43Ca", "quadrupole_coupling_size_MHz": 0.576, "highest_NQR_line_MHz": 0.117}, "Ca2": {"Vzz_1e21_V_per_m2": 0.79, "asymmetry": 0.45, "isotope": "43Ca", "quadrupole_coupling_size_MHz": 0.782, "highest_NQR_line_MHz": 0.164}, "Zn": {"Vzz_1e21_V_per_m2": 10.2, "asymmetry": 0.12, "isotope": "67Zn", "quadrupole_coupling_size_MHz": 30.1, "highest_NQR_line_MHz": 8.99}, "Al1": {"Vzz_1e21_V_per_m2": 1.68, "asymmetry": 0.03, "Vzz_axis": "at 84° to its shortest bond (to Zn)", "isotope": "27Al", "quadrupole_coupling_size_MHz": 5.96, "highest_NQR_line_MHz": 1.79}, "Al2": {"Vzz_1e21_V_per_m2": 2.09, "asymmetry": 0.14, "Vzz_axis": "at 82° to its shortest bond (to Zn)", "isotope": "27Al", "quadrupole_coupling_size_MHz": 7.39, "highest_NQR_line_MHz": 2.21}}}, "ground_state": {"method": "r²SCAN", "program": "dft", "energy_above_hull_meV_per_atom": 28, "magnetic_order": "none"}, "notes_on_the_results": {"notes": ["By Löwdin's projections, Al1's p orbital along the axis of Vzz holds 0.84 electrons, and the two across it 0.98 each on average; Al2's p orbital along the axis of Vzz holds 0.78 electrons, and the two across it 0.89 each on average. These counts move charge from anions to cations, so they compare only between sites with like neighbours, and to about 0.03 electron. In our tests an imbalance of under 0.2 electron followed the gradient poorly.", "At Ca1, Ca2 and Zn, a coarser mesh of k-points may change the gradient by up to a quarter, or by 0.04 × 10²¹ V/m² where it is small."]}, "run_times": {"this_property": ["r²SCAN single point with electric field gradients, 2 runs (9 atoms): 12 s (980 k-points) and 35 s (2,268 k-points) on 16 vCPUs (AMD EPYC).", "r²SCAN single point (9 atoms, 480 k-points): 9 s on 16 vCPUs (AMD EPYC).", "Together these used 15 vCPU-minutes."]}}